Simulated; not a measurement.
{"reaction": "TaCl5 + H2S → TaCl4(SH) + HCl", "what": "Exchange of Cl in tantalum pentachloride with H2S, in the gas", "ligands": {"SH": "sulfanyl"}, "about": "Each species is calculated as one uncharged molecule in vacuum, in its lowest form found, whatever its form in a real solid, liquid or vapour. Molecules are chosen to fill series, and some have never been made.", "series": ["Exchange of X in TaX5 with H2S, in the gas", "Exchange of Cl in TaCl5 with a co-reactant, in the gas"], "method": {"program": "The DFT code, in Gaussian basis sets, with all electrons and scalar relativity (X2C).", "structures": "Shapes, conformers and spins were searched with the learned potential OrbMol-v2. The lowest few of each spin were then relaxed in PBE0-D3(BJ), which also gave the harmonic vibrations. That used x2c-TZVPPall on C and H, and the energies' basis on other atoms.", "energies": "Single points on those structures, each with a search for lower electronic states, in x2c-TZVPPall (quadruple zeta from K on) with added diffuse functions, and with no counterpoise correction. Open shells are unrestricted, and so is a singlet where that lowers it. Each species has the spin that is lowest in ωB97M-V, which is the main method. ωB97M(2) is a double hybrid.", "CCSD(T)": "On restricted Hartree–Fock orbitals, in x2c-TZVPPall, plus MP2's change on going to x2c-QZVPPall with added diffuse functions. Hf to Hg instead have cc-pwCVTZ-PP and cc-pwCVQZ-PP, with core potentials. The valence is correlated, with any shells just under it, and the rest is frozen. It isn't extrapolated to a complete basis.", "thermal_terms": "An ideal gas at 1 bar, of rigid rotors with PBE0-D3(BJ)'s unscaled harmonic vibrations. The entropy of modes under about 100 cm⁻¹ is damped by Grimme's formula. Only one conformer counts, so entropies and free energies of floppy molecules are rough. All the methods share these terms, and the spin–orbit shift.", "charges_and_bond_orders": "Intrinsic charges and spin populations come from the DFT code's own form of intrinsic atomic orbitals, and bond orders are Wiberg–Mayer indices in similar orbitals.", "spin_orbit_coupling": "Its shift is that of self-consistent two-component PBE0, in a triple-zeta basis with spin–orbit core potentials on heavy atoms. A light degenerate radical has its first-order lowering instead, and a free F, Cl or Br atom has its hydride's shift plus that lowering (an atom's from the DFT code's built-in PBE atom)."}, "check_against_measurements": "This reaction counts as unchecked, as the check had too few cases like it. On 30 measured exchange enthalpies (nearly all the mean, per ligand, of replacing all of a centre's halides, methyls or hydrides with HF or water), ωB97M-V is off by a mean of 5 kJ/mol (11%), and passes the marks that were set beforehand.", "check_of_the_search": "Of 139 random reactions that were searched again, with 2.5 times the effort and other random starts, 0 of 263 species and 2 of 32 saddles came out over 4 kJ/mol lower. The largest fall in a barrier was 41 kJ/mol (13%). The reaction enthalpies moved by a mean of 0.1 kJ/mol (0.04%). That leaves out 1 whose repeat hadn't ended.", "products_less_reactants": {"enthalpy_at_298_K_kJ_per_mol": {"ωB97M-V": 25.9, "PBE0-D3(BJ)": 22.1, "r²SCAN-D4": 26.0, "ωB97M(2)": 21.9, "CCSD(T)": 21.7}, "agreement": "The 5 values agree on its sign. They span 4 kJ/mol, or 17% of ωB97M-V's.", "its_parts_kJ_per_mol": {"ωB97M-V electronic energy": 25.3, "spin–orbit shift": -0.1, "PBE0-D3(BJ) zero-point energy": 0.8, "heating to 298 K": -0.1}, "PBE0-D3(BJ)_entropy_at_298_K_J_per_mol_K": 2, "ωB97M-V_Gibbs_energy_at_1_bar_kJ_per_mol": {"298 K": 25, "500 K": 24, "700 K": 23}, "D3(BJ)_dispersion's_part_of_PBE0's_value_kJ_per_mol": -2.5}, "barrier": {"path": "One step, in the reactant's spin, in which one molecule of the co-reactant binds to the centre, and passes a hydrogen to the leaving ligand's donor atom. No other mechanism was searched, and one may be faster. Any complex of the two reactants isn't calculated here. Where a Lewis acid meets a base such as NH3 or H2O, the barrier from their complex can be higher by 100 kJ/mol or more.", "search": "It's the lowest found in 16 tries with the learned potential OrbMol-v2, refined in PBE0-D3(BJ). It was followed downhill to both sides in PBE0-D3(BJ) too.", "check_against_measurements": "This kind of step is unchecked, as the check had no such case. A check on 9 measured activation energies (of β-hydride elimination from alkyls of B, Al and Ga, and of the decay of SiH4, Si2H6 and GeH4) missed its marks, as only 5 gave a saddle in PBE0. With ωB97M-V added for such saddles, 9 of the same cases give one, and ωB97M-V is off by a mean of 10 kJ/mol (6.3%), and most on Si2H6, whose saddle lies under its products. Its changes between like molecules are 83% off, and too few are clear for a verdict.", "from_the_separate_reactants_to_the_saddle_without_tunnelling": {"enthalpy_at_298_K_kJ_per_mol": {"ωB97M-V": 29.3, "PBE0-D3(BJ)": 13.3, "r²SCAN-D4": 15.1, "ωB97M(2)": 25.6, "CCSD(T)": 28.0}, "agreement": "The 5 values agree on its sign. They span 16 kJ/mol, or 55% of ωB97M-V's.", "its_parts_kJ_per_mol": {"ωB97M-V electronic energy": 33.5, "spin–orbit shift": 0.4, "PBE0-D3(BJ) zero-point energy": 0.1, "heating to 298 K": -4.6}, "PBE0-D3(BJ)_entropy_at_298_K_J_per_mol_K": -148, "ωB97M-V_Gibbs_energy_at_1_bar_kJ_per_mol": {"298 K": 74, "500 K": 103, "700 K": 132}, "D3(BJ)_dispersion's_part_of_PBE0's_value_kJ_per_mol": -16.9}, "saddle_in_PBE0-D3(BJ)": {"imaginary_wavenumber_cm⁻¹": 286, "breaking": [{"bond": "S–H", "length_Å": 1.767, "order": 0.35}, {"bond": "Ta–Cl", "length_Å": 2.714, "order": 0.33}], "forming": [{"bond": "Cl–H", "length_Å": 1.457, "order": 0.56}, {"bond": "Ta–S", "length_Å": 2.538, "order": 0.68}], "moving_hydrogen's_intrinsic_charge_e": 0.19, "centre's_intrinsic_charge_e": 1.25, "atoms_Å": "Ta 0.000 0.000 0.000; Cl -1.476 -1.737 -0.332; Cl 1.832 -1.633 -1.158; Cl 1.588 1.636 -0.322; Cl -1.557 1.407 0.815; Cl 0.914 -0.841 1.906; S -0.161 0.348 -2.508; H 1.097 -0.833 -2.129; H -1.056 -0.612 -2.796"}}, "rates": {"method": "Transition-state theory for this one path, with no tunnelling or recrossing, for a free precursor molecule in 100 Pa of the co-reactant. It's capped where the step or its reverse would outrun the collisions of hard spheres 5 Å across. Where the two bind by over about 90 kJ/mol, most of the precursor can be held as their complex, and reacts more slowly than this. It's the forward rate alone, in the high-pressure limit, so a small molecule at a reactor's pressure can be far slower, and a surface far faster. The rates aren't checked against measurements, and an error of 10 kJ/mol changes one 8-fold at 300 °C. The methods share their entropies, whose error can be tenfold too, and isn't in the spread.", "200 °C": {"log10_of_the_rate_per_s": {"ωB97M-V": -1.0, "PBE0-D3(BJ)": 0.8, "r²SCAN-D4": 0.6, "ωB97M(2)": -0.6, "CCSD(T)": -0.8}, "spread_across_methods_in_powers_of_ten": 1.8, "in_ωB97M-V": {"set_by": "the saddle", "ΔH_kJ_per_mol": 30, "log10_of_the_prefactor_of_exp(−ΔH/RT)_per_s": 2.3}}, "300 °C": {"log10_of_the_rate_per_s": {"ωB97M-V": -0.3, "PBE0-D3(BJ)": 1.1, "r²SCAN-D4": 1.0, "ωB97M(2)": 0.0, "CCSD(T)": -0.2}, "spread_across_methods_in_powers_of_ten": 1.5, "in_ωB97M-V": {"set_by": "the saddle", "ΔH_kJ_per_mol": 31, "log10_of_the_prefactor_of_exp(−ΔH/RT)_per_s": 2.5}}, "400 °C": {"log10_of_the_rate_per_s": {"ωB97M-V": 0.2, "PBE0-D3(BJ)": 1.4, "r²SCAN-D4": 1.3, "ωB97M(2)": 0.5, "CCSD(T)": 0.3}, "spread_across_methods_in_powers_of_ten": 1.2, "in_ωB97M-V": {"set_by": "the saddle", "ΔH_kJ_per_mol": 32, "log10_of_the_prefactor_of_exp(−ΔH/RT)_per_s": 2.7}}}, "species": [{"species": "TaCl5", "name": "tantalum pentachloride", "formula": "Cl5Ta", "spin": "singlet", "starts_relaxed": {"by the learned potential": 16, "by DFT, until clearly higher": 3}, "in_PBE0-D3(BJ)": {"bonds_to_the_centre": [{"ligand": "Cl", "count": 3, "distances_Å": {"Ta–Cl": 2.264}, "bond_order": 1.07, "relaxed_force_constant_N_per_m": 247, "ligand's_intrinsic_charge_e": -0.23}, {"ligand": "Cl", "count": 2, "distances_Å": {"Ta–Cl": 2.313}, "bond_order": 0.95, "relaxed_force_constant_N_per_m": 227, "ligand's_intrinsic_charge_e": -0.3}], "angles_degrees": {"Cl–Ta–Cl": [90, 120, 180]}, "centre's_charge_e": {"intrinsic": 1.3, "Bader": 2.6}, "dipole_moment_D": 0.01, "highest_filled_level_eV": -9.15, "orbital_gap_eV": 5.49, "zero_point_energy_kJ_per_mol": 17.2, "entropy_at_298_K_J_per_mol_K": 399, "strongest_harmonic_infrared_bands_[cm⁻¹,km/mol]": [[140, 9], [166, 10], [371, 182], [409, 194]], "atoms_Å": "Ta 0.000 0.000 0.000; Cl -1.525 -1.192 -1.175; Cl 1.696 -1.302 -0.883; Cl 0.947 1.844 -0.910; Cl -1.696 1.304 0.880; Cl 0.581 -0.656 2.087"}}, {"species": "H2S", "name": "hydrogen sulfide", "formula": "H2S", "smiles": "S", "spin": "singlet"}, {"species": "TaCl4(SH)", "name": "tetrachloro(sulfanyl)tantalum", "formula": "HCl4STa", "spin": "singlet", "starts_relaxed": {"by the learned potential": 24, "by DFT, until clearly higher": 3}, "in_PBE0-D3(BJ)": {"bonds_to_the_centre": [{"ligand": "Cl", "count": 2, "distances_Å": {"Ta–Cl": 2.305}, "bond_order": 0.98, "relaxed_force_constant_N_per_m": 231, "ligand's_intrinsic_charge_e": -0.28}, {"ligand": "Cl", "count": 2, "distances_Å": {"Ta–Cl": 2.266}, "bond_order": 1.04, "relaxed_force_constant_N_per_m": 257, "ligand's_intrinsic_charge_e": -0.25}, {"ligand": "SH", "count": 1, "distances_Å": {"Ta–S": 2.363}, "bond_order": 1.12, "relaxed_force_constant_N_per_m": 223, "ligand's_intrinsic_charge_e": -0.16}], "angles_degrees": {"Cl–Ta–Cl": [93, 119, 169], "Cl–Ta–S": [81, 88, 120]}, "centre's_charge_e": {"intrinsic": 1.24, "Bader": 2.52}, "dipole_moment_D": 0.65, "highest_filled_level_eV": -8.38, "orbital_gap_eV": 4.73, "zero_point_energy_kJ_per_mol": 39.9, "entropy_at_298_K_J_per_mol_K": 420, "strongest_harmonic_infrared_bands_[cm⁻¹,km/mol]": [[151, 8], [370, 160], [396, 87], [408, 96], [722, 7]], "atoms_Å": "Ta 0.000 0.000 0.000; Cl 1.120 0.560 -1.936; Cl 1.856 -0.890 0.947; Cl -1.200 -0.139 1.967; Cl -1.441 -1.362 -1.097; S -0.357 2.336 0.039; H -1.073 2.422 1.172"}}, {"species": "HCl", "name": "hydrogen chloride", "formula": "HCl", "smiles": "Cl", "spin": "singlet"}], "run_times": ["search over shapes, conformers and spins, with the learned potential OrbMol-v2, 4 runs (2 to 7 atoms): 9 to 35 s each on 4 vCPUs (AMD EPYC).", "PBE0-D3(BJ) relaxations and vibrations, in the DFT code, 3 runs (2 to 6 atoms): 4 to 386 s each on 4 vCPUs (AMD EPYC).", "single points in four functionals, with PBE0's charges and bond orders, in the DFT code, 3 runs (2 to 6 atoms): 8 to 61 s each on 4 vCPUs (AMD EPYC).", "PBE0-D3(BJ) relaxations and vibrations, in the DFT code (7 atoms): 494 s on 8 vCPUs (AMD EPYC).", "single points in four functionals, with PBE0's charges and bond orders, in the DFT code, 2 runs (7 to 9 atoms): 104 to 187 s each on 8 vCPUs (AMD EPYC).", "PBE0 single points without and with spin–orbit coupling, in the DFT code, 5 runs (2 to 9 atoms): 3 to 33 s each on 4 vCPUs (AMD EPYC).", "CCSD(T) in a triple-zeta basis, and MP2 in a quadruple-zeta one, in the DFT code, 3 runs (6 to 9 atoms): 49 to 241 s each on 16 vCPUs (AMD EPYC).", "CCSD(T) in a triple-zeta basis, and MP2 in a quadruple-zeta one, in the DFT code, 2 runs (2 to 3 atoms): 3 to 7 s each on 4 vCPUs (AMD EPYC).", "search for the saddle point, with the learned potential OrbMol-v2 (9 atoms): 74 s on 4 vCPUs (Intel Xeon).", "PBE0-D3(BJ) saddle search and vibrations, in the DFT code (9 atoms): 966 s on 8 vCPUs (AMD EPYC)."]}